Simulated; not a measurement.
{"formula": "Y20Sn12C", "space_group": "P2/m", "property": "Mössbauer parameters", "of": {"nucleus": "119Sn"}, "method": {"name": "r²SCAN", "program": "dft", "known_error": "In our tests its isomer shifts missed 27 measured ones by 0.12 mm/s on average, and its splittings were typically a quarter off, and too large for tin(II)."}, "notes": ["The parameters are for atoms at rest. Velocities are for the γ ray of 23.87 keV. The splitting has the sign of eQVzz, for the excited level's tabulated quadrupole moment Q of −132 mb (Stone, IAEA, INDC(NDS)-0833, 2021). A site's number counts its element's sites in the structure's order.", "The isomer shift is against CaSnO₃ or SnO₂, from the density at the nucleus by a straight line that is fitted to the measured shifts of 27 sites. How well it ranks similar crystals hasn't been tested.", "Spin–orbit coupling is left out, which can move the gradients at and beside Sn. In our tests it moved some heavy elements' by next to nothing, and Bi's in Bi₂Se₃ by over half."], "values": {"sites": {"Sn1": {"isomer_shift_mm_per_s": 1.82, "quadrupole_splitting_mm_per_s": -1.05, "Vzz_1e21_V_per_m2": 12.6, "asymmetry": 0.1, "Vzz_axis": "at 85° to its shortest bond (to Y)"}, "Sn2": {"isomer_shift_mm_per_s": 1.79, "quadrupole_splitting_mm_per_s": -0.95, "Vzz_1e21_V_per_m2": 11.5, "asymmetry": 0.02, "Vzz_axis": "along a"}, "Sn3": {"isomer_shift_mm_per_s": 1.8, "quadrupole_splitting_mm_per_s": -1.0, "Vzz_1e21_V_per_m2": 12.1, "asymmetry": 0.07, "Vzz_axis": "at 87° to its shortest bond (to Y)"}, "Sn4": {"isomer_shift_mm_per_s": 1.8, "quadrupole_splitting_mm_per_s": -0.97, "Vzz_1e21_V_per_m2": 11.7, "asymmetry": 0.18, "Vzz_axis": "along a"}}, "mean_isomer_shift_mm_per_s": 1.8}, "structure": {"cell": {"a": 6.612, "b": 15.491, "c": 8.947, "beta": 90.01}, "sites": [["Y", "2i", 0, 0.3349, 0], ["Y", "2j", 0.5, 0.331, 0], ["Y", "2k", 0, 0.1686, 0.5], ["Y", "2l", 0.5, 0.1642, 0.5], ["Y", "2m", 0.224, 0, 0.7731], ["Y", "2n", 0.2516, 0.5, 0.26], ["Y", "4o", 0.2241, 0.1133, 0.1139], ["Y", "4o", 0.251, 0.3802, 0.6191], ["Sn", "2m", 0.2443, 0, 0.3998], ["Sn", "2n", 0.2537, 0.5, 0.8945], ["Sn", "4o", 0.2476, 0.1993, 0.8009], ["Sn", "4o", 0.2519, 0.3023, 0.302], ["C", "1a", 0, 0, 0]], "relaxed_in": "r²SCAN", "starting_structure": "a guess, made by putting other elements into another crystal's structure, and relaxing or resizing it with learned potentials"}, "ground_state": {"method": "r²SCAN", "program": "dft", "energy_above_hull_meV_per_atom": 0, "magnetic_order": "none"}, "notes_on_the_results": {"notes": ["By Löwdin's projections, Sn1's valence shell holds 1.36 s and 3.31 p electrons, of which the p orbital along the axis of Vzz holds 1.03 electrons, and the two across it 1.14 each on average; Sn3's valence shell holds 1.36 s and 3.32 p electrons, of which the p orbital along the axis of Vzz holds 1.04 electrons, and the two across it 1.14 each on average; Sn4's valence shell holds 1.36 s and 3.34 p electrons, of which the p orbital along the axis of Vzz holds 1.04 electrons, and the two across it 1.15 each on average. These counts move charge from anions to cations, so they compare only between sites with like neighbours, and to about 0.03 electron. In our tests an imbalance of under 0.2 electron followed the gradient poorly. In a few test crystals an s electron was worth about +3.6 mm/s of shift, and a p electron −0.4."]}, "run_times": {"this_property": ["r²SCAN single point with electric field gradients, 2 runs (33 atoms): 22 s (60 k-points) and 77 s (120 k-points) on 16 vCPUs.", "r²SCAN single point (33 atoms, 96 k-points): 62 s on 16 vCPUs (AMD EPYC).", "Together these used 43 vCPU-minutes."]}}